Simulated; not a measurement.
{"case": "P in place of Si at the interface of NiSi₂(110) on Si(110)", "method": "The results below are calculated by density functional theory, and not measured. Each follows the name of its functional. The learned potential PET-MAD relaxed 228 starting structures. From its lowest and displacements of the best, r²SCAN in our DFT code (PAW, 500 eV, Gaussian smearing of 0.1 eV) relaxed 21 to 0.02 eV/Å on a shifted 3×3 k-mesh, and gave the listed sites' values on 6×5. The slab has a dipole correction. Its two ends are held, at the distance that PET-MAD's relaxation or else the clean cell gave, unless r²SCAN's stress across it was over 0.3 GPa and so reset that. HSE06, also in our DFT code, ran on the whole cell at r²SCAN's structures. Its value is its difference from r²SCAN on 4×3, added to r²SCAN's. Taking that on 3×3 instead moves the energies and shifts that are given by up to 0.02 eV. For 4 of HSE06's sites our DFT code warned that a state with a gap or unpaired electrons might lie lower, which wasn't pursued. Band edges are the bulk crystal's in the same functional, placed in the cell by the potential at its atoms. For the lower density, only each region's lowest site, and any undistorted rival of a distorted one, were relaxed again by r²SCAN in a wider cell, with spin where they had it and values on 3×3. The meshes leave a change of under about 0.03 eV between the densities unresolved. A site has spin only where a moment is given. Nothing has spin–orbit coupling.", "check_against_measurements": "This method failed its check against measurements: r²SCAN missed 14 segregation and partition energies at silicides and germanides by 0.46 eV (root mean square), against 0.28 eV for guessing zero, though nearly all of those rest on one study each and about half weren't at equilibrium. Its shifts at the lowest site missed 22 measured changes in the effective barrier, mostly at unknown densities of dopant, by 0.26 eV, against 0.29 eV for guessing no change, and had the right sign for only 11 of the 15 that were 0.1 eV or more. No measurement tested the segregation energy from the semiconductor's interior, which site is lowest, the barriers themselves, or any value in HSE06 or at the lower density.", "numerical_checks": "In 24 cases at contacts, r²SCAN single points in VASP came within 0.08 eV of our DFT code's for one segregation energy each and any shift, and a finer k-mesh moved those by up to 0.04 eV. A longer search found no lower site for that energy but for a form of Se in Si that only a dense sheet can take. A slab thinner by a fifth moved four dopants' energies at one contact by up to 0.07 eV from the semiconductor's interior and 0.13 eV from the metal's.", "limits": "This is one ordered interface at 0 K, with one dopant atom in each cell. It has no steps, dislocations, vacancies, clusters or second phases, which can dominate a real sample, and nothing tests whether so much of the dopant would dissolve.", "interface": "Calculated figures here are r²SCAN's, unless another method is named. NiSi₂ (fluorite type, space group Fm-3m, with a = 5.39 Å before straining) is laid with its (110) face on Si(110), and its [0 0 1] direction along the semiconductor's [0 0 1]. The semiconductor has r²SCAN's own lattice, and the contact is strained to fit it, by +1.1% both along that direction and across it. That leaves it under a mean tension of 2.0 GPa, which a relaxed film lacks. That stress lowers a dopant's energy inside the contact by about 0.06 eV for each 5 Å³ that it adds, and does the opposite for one that shrinks the crystal. The Si ends in a plane of 6 Si. The next plane has 6 Si and 3 Ni, and the one over it 6 Si and 3 Ni. The bonds from the semiconductor to the contact, up to 1.2 times the sum of the covalent radii, are 6 Si–Si of 2.37 to 2.61 Å and 3 Si–Ni of 2.37 Å. The slab has 29 Å of the semiconductor under 15 Å of the contact. The contact's far face is held on the strained crystal's sites, and is bare. Hydrogen closes every bond of the semiconductor's far face. The learned potential PET-MAD searched over where each crystal ends and how the two lie, with single atoms of Ni and Si added or removed, and r²SCAN relaxed 10 of its lowest structures. The lowest of those was taken. Short anneals with that potential then found no lower arrangement of the same atoms. The search may have missed a lower structure, and kept only abrupt ones, so any mixing or further reaction of the two crystals is left out. The structure wasn't compared with a measured one.", "definitions": "The segregation energy is that of the cell with P on the lowest site found at the interface, less that with it on the lowest found in one side's interior, both in place of Si. It is negative where the dopant prefers the interface, which reaches from about 5.1 Å under the boundary to 3.8 Å over it. The boundary is the height at which Si, below, meets NiSi₂. The energies in sites count from that lowest site at the interface. Every cell is neutral and has one dopant, so in an interior too the dopants form a sheet. Its carriers can pass to the other side, 1 to 2 nm away, so that reference isn't a bulk crystal's at a set Fermi level. The shift is the doped cell's barrier for electrons less the clean cell's, from the electrostatic potential at the deep atoms of each side, so that it includes any band bending in the first 1 to 2 nm. The barrier for holes changes by as much the other way. A barrier lies between the Fermi level and a band edge of bulk Si, and is negative where the Fermi level is in that band. P was also tried in place of Ni or as an interstitial, with DFT only where the potential put that near the lowest. Sites that replace different atoms are compared at the chemical potentials that the crystals Si and NiSi₂ set.", "warnings": ["Some of these results are doubtful; see the notes after them."], "dopant_density_in_1e14_per_cm2": 1.59, "segregation_energy_eV": {"from the interior of Si": {"r2SCAN": -0.52, "HSE06": -0.61}, "from the interior of NiSi₂": {"r2SCAN": -0.81, "HSE06": -0.79}}, "electron_barrier_shift_eV": {"r2SCAN": -0.27, "HSE06": -0.34}, "lowest_site_at_the_interface": {"relaxed_in": "r2SCAN", "place": "the second atomic layer of Si", "sort": "in place of Si", "height_over_the_boundary_A": -3.0, "neighbours": "4 Si at 2.31 to 2.42 Å", "replaces_atom": 88}, "partition_energy_eV": {"inside NiSi₂ less inside Si": {"r2SCAN": 0.29, "HSE06": 0.18}}, "barriers_eV": {"r2SCAN": {"clean": {"for electrons": 0.33, "for holes": 0.45}, "doped": {"for electrons": 0.06, "for holes": 0.72}}, "HSE06": {"clean": {"for electrons": 0.46, "for holes": 0.69}, "doped": {"for electrons": 0.12, "for holes": 1.03}}}, "at_a_lower_density_in_r2SCAN": {"dopant_density_in_1e14_per_cm2": 0.8, "segregation_energy_eV": {"from the interior of Si": -0.51, "from the interior of NiSi₂": -0.81}, "electron_barrier_shift_eV": -0.15, "neighbours_at_the_interface": "4 Si at 2.32 to 2.41 Å"}, "sites": [{"relaxed_in": "r2SCAN", "place": "the interior of Si", "sort": "in place of Si", "height_over_the_boundary_A": -16.4, "neighbours": "4 Si at 2.34 to 2.35 Å", "replaces_atom": 45, "counts_as_the_interface": false, "energy_eV": {"r2SCAN": 0.52, "HSE06": 0.61}, "raises_the_upper_ends_levels_against_the_lowers_by_eV": {"r2SCAN": 0.39}}, {"relaxed_in": "r2SCAN", "place": "the fifth atomic layer of Si", "sort": "in place of Si", "height_over_the_boundary_A": -8.7, "neighbours": "4 Si at 2.33 to 2.35 Å", "replaces_atom": 53, "counts_as_the_interface": false, "energy_eV": {"r2SCAN": 0.44}, "raises_the_upper_ends_levels_against_the_lowers_by_eV": {"r2SCAN": 0.31}}, {"relaxed_in": "r2SCAN", "place": "the third atomic layer of Si", "sort": "in place of Si", "height_over_the_boundary_A": -4.9, "neighbours": "4 Si at 2.33 to 2.35 Å", "replaces_atom": 85, "counts_as_the_interface": true, "energy_eV": {"r2SCAN": 0.28, "HSE06": 0.3}, "electron_barrier_shift_eV": {"r2SCAN": -0.31, "HSE06": -0.44}}, {"relaxed_in": "r2SCAN", "place": "the second atomic layer of Si", "sort": "in place of Si", "height_over_the_boundary_A": -3.0, "neighbours": "4 Si at 2.31 to 2.42 Å", "replaces_atom": 88, "counts_as_the_interface": true, "energy_eV": {"r2SCAN": 0.0, "HSE06": 0.0}, "electron_barrier_shift_eV": {"r2SCAN": -0.27, "HSE06": -0.34}}, {"relaxed_in": "r2SCAN", "place": "the second atomic layer of Si", "sort": "in place of Si", "height_over_the_boundary_A": -3.0, "neighbours": "4 Si at 2.32 to 2.34 Å", "replaces_atom": 87, "counts_as_the_interface": true, "energy_eV": {"r2SCAN": 0.13}, "electron_barrier_shift_eV": {"r2SCAN": -0.28}}, {"relaxed_in": "r2SCAN", "place": "the first atomic layer of Si", "sort": "in place of Si", "height_over_the_boundary_A": -1.1, "neighbours": "5 Si at 2.33 to 2.66 Å", "replaces_atom": 89, "counts_as_the_interface": true, "energy_eV": {"r2SCAN": 0.11}, "electron_barrier_shift_eV": {"r2SCAN": -0.11}}, {"relaxed_in": "r2SCAN", "place": "the first atomic layer of Si", "sort": "in place of Si", "height_over_the_boundary_A": -1.1, "neighbours": "3 Si at 2.29 to 2.36 Å and 1 Ni at 2.35 Å", "replaces_atom": 90, "counts_as_the_interface": true, "energy_eV": {"r2SCAN": 0.09, "HSE06": 0.08}, "electron_barrier_shift_eV": {"r2SCAN": -0.08, "HSE06": -0.08}}, {"relaxed_in": "r2SCAN", "place": "the interior of NiSi₂", "sort": "in place of Si", "height_over_the_boundary_A": 10.4, "neighbours": "4 Ni at 2.35 to 2.37 Å", "replaces_atom": 137, "counts_as_the_interface": false, "energy_eV": {"r2SCAN": 0.81, "HSE06": 0.79}}], "change_in_an_electrons_potential_energy": {"about": "In r²SCAN, with the dopant on that lowest site: the median over the other atoms in slices of 4 Å, against the deep atoms of Si.", "height_over_the_boundary_A": [-29, -25, -21, -17, -14, -10, -6, -2, 2, 6, 9, 13, 16], "eV": [0.0, 0.0, 0.0, 0.0, -0.01, -0.01, -0.03, 0.05, 0.27, 0.27, 0.27, 0.27, 0.27]}, "structures": {"about": "Cartesian positions in Å, both relaxed in r²SCAN. The doped one has the lowest site at the interface, and began from PET-MAD's relaxed structure. Atoms count from 1.", "cell": [[3.8496, 5.4442, 0.0], [-7.6993, 5.4442, 0.0], [0.0, 0.0, 60.1069]], "boundary_z": 37.58, "held_atoms": [1, 2, 3, 4, 13, 14, 15, 16, 25, 26, 27, 28, 37, 38, 39, 40, 41, 42, 142, 143, 144, 145, 146, 147, 160, 161, 162, 163, 164, 165, 178, 179, 180, 181, 182, 183], "clean": ["Si -1.930 8.170 7.656", "Si -3.856 4.066 7.655", "Si -3.855 5.438 9.564", "Si -1.930 6.798 9.565", "Si -1.926 8.160 11.488", "Si -3.850 4.078 11.488", "Si -3.847 5.438 13.412", "Si -1.922 6.801 13.412", "Si -1.918 8.161 15.338", "Si -3.843 4.079 15.338", "Si -3.839 5.440 17.263", "Si -1.914 6.802 17.264", "Si 1.919 2.726 7.656", "Si -3.855 9.510 7.656", "Si 3.844 5.438 9.565", "Si -5.780 6.798 9.564", "Si 1.924 2.716 11.488", "Si -3.850 9.522 11.488", "Si 3.852 5.438 13.412", "Si -5.771 6.801 13.412", "Si 1.932 2.717 15.338", "Si -3.843 9.523 15.338", "Si 3.860 5.440 17.263", "Si -5.764 6.802 17.264", "Si -1.930 2.726 7.655", "Si -0.006 4.066 7.656", "Si -0.006 5.438 9.565", "Si 1.919 6.797 9.564", "Si -1.926 2.715 11.487", "Si -0.001 4.077 11.488", "Si 0.003 5.438 13.412", "Si 1.928 6.801 13.412", "Si -1.918 2.717 15.337", "Si 0.007 4.079 15.338", "Si 0.011 5.440 17.263", "Si 1.936 6.802 17.263", "H -1.930 7.302 6.440", "H -3.857 4.933 6.439", "H -5.780 7.303 6.439", "H -3.855 10.377 6.439", "H -1.929 1.858 6.439", "H -0.006 4.934 6.439", "Si -1.910 8.162 19.189", "Si -3.835 4.080 19.189", "Si -3.831 5.441 21.114", "Si -1.906 6.803 21.115", "Si -1.902 8.164 23.040", "Si -3.827 4.082 23.039", "Si -3.823 5.442 24.963", "Si -1.898 6.805 24.966", "Si -1.895 8.165 26.892", "Si -3.819 4.083 26.888", "Si -3.815 5.444 28.812", "Si -1.890 6.806 28.819", "Si -1.886 8.167 30.746", "Si -3.811 4.084 30.735", "Si 1.939 2.718 19.189", "Si -3.835 9.525 19.189", "Si 3.868 5.441 21.114", "Si -5.756 6.803 21.115", "Si 1.947 2.720 23.040", "Si -3.827 9.526 23.039", "Si 3.876 5.442 24.964", "Si -5.748 6.805 24.966", "Si 1.955 2.721 26.892", "Si -3.819 9.527 26.888", "Si 3.884 5.444 28.812", "Si -5.740 6.806 28.819", "Si 1.963 2.723 30.746", "Si -3.811 9.528 30.735", "Si -1.910 2.718 19.189", "Si 0.015 4.080 19.189", "Si 0.019 5.441 21.114", "Si 1.944 6.803 21.115", "Si -1.902 2.720 23.040", "Si 0.023 4.082 23.039", "Si 0.026 5.442 24.964", "Si 1.951 6.805 24.966", "Si -1.895 2.721 26.892", "Si 0.030 4.083 26.888", "Si 0.034 5.444 28.812", "Si 1.959 6.806 28.819", "Si -1.886 2.723 30.746", "Si 0.039 4.084 30.735", "Si -3.807 5.452 32.651", "Si -1.882 6.806 32.673", "Si -1.878 8.170 34.596", "Si -3.802 4.075 34.555", "Si -3.806 5.462 36.470", "Si -1.880 6.888 36.571", "Si -3.816 4.119 38.434", "Ni -1.894 8.180 38.553", "Si -3.820 6.965 38.587", "Ni -3.821 5.501 40.384", "Si -5.748 4.171 40.319", "Si -5.744 6.857 40.415", "Ni -1.900 8.260 42.276", "Si -3.824 6.905 42.245", "Si -3.822 9.593 42.256", "Si 3.893 5.452 32.651", "Si -5.732 6.806 32.673", "Si 1.972 2.726 34.596", "Si -3.802 9.519 34.555", "Si 0.044 0.018 36.470", "Si -5.730 6.888 36.571", "Si -3.816 9.563 38.434", "Ni 1.956 2.736 38.553", "Si 0.030 1.521 38.587", "Ni 0.028 0.057 40.383", "Si 1.951 4.171 40.319", "Si -1.894 1.413 40.415", "Ni 1.950 2.816 42.276", "Si 0.026 1.461 42.245", "Si 0.027 4.149 42.256", "Si 0.043 5.452 32.651", "Si 1.968 6.806 32.673", "Si -1.878 2.726 34.596", "Si 0.047 4.075 34.555", "Si 0.044 5.462 36.470", "Si -1.880 1.443 36.571", "Si 0.034 4.119 38.434", "Ni -1.894 2.736 38.553", "Si 0.030 6.965 38.587", "Ni 0.028 5.501 40.384", "Si -1.898 4.171 40.319", "Si -1.894 6.857 40.415", "Ni -1.900 2.816 42.276", "Si 0.026 6.905 42.245", "Si -3.822 4.149 42.256", "Ni 0.026 5.546 44.134", "Si -1.899 4.193 44.146", "Si -1.896 6.887 44.160", "Ni -1.894 2.823 46.050", "Si 0.030 6.910 46.032", "Si -3.815 4.171 46.030", "Ni 0.039 5.539 47.912", "Si -1.888 4.186 47.941", "Si -1.884 6.889 47.935", "Ni -1.880 2.807 49.835", "Si 0.043 6.892 49.826", "Si -3.804 4.172 49.820", "Ni 0.048 5.527 51.719", "Si -1.877 4.179 51.719", "Si -1.877 6.875 51.719", "Ni -1.876 2.805 53.607", "Si 0.049 6.901 53.607", "Si -3.801 4.153 53.607", "Ni 0.026 0.102 44.134", "Si 1.950 4.193 44.146", "Si -1.896 1.443 44.160", "Ni 1.956 2.823 46.050", "Si 0.030 1.466 46.032", "Si 0.034 4.171 46.030", "Ni 0.039 0.095 47.912", "Si 1.962 4.186 47.941", "Si -1.884 1.445 47.935", "Ni 1.969 2.807 49.835", "Si 0.043 1.447 49.826", "Si 0.045 4.173 49.820", "Ni 0.048 0.083 51.719", "Si 1.972 4.179 51.719", "Si -1.877 1.431 51.719", "Ni 1.974 2.805 53.607", "Si 0.049 1.457 53.607", "Si 0.049 4.153 53.607", "Ni -3.823 5.546 44.134", "Si -5.749 4.193 44.146", "Si -5.745 6.887 44.160", "Ni -1.894 8.267 46.050", "Si -3.820 6.910 46.032", "Si -3.815 9.616 46.030", "Ni -3.811 5.539 47.912", "Si -5.737 4.186 47.941", "Si -5.733 6.889 47.935", "Ni -1.880 8.252 49.835", "Si -3.806 6.892 49.826", "Si -3.804 9.617 49.820", "Ni -3.802 5.527 51.719", "Si -5.727 4.179 51.719", "Si -5.727 6.875 51.719", "Ni -1.876 8.249 53.607", "Si -3.801 6.901 53.607", "Si -3.801 9.598 53.607"], "doped": ["Si -1.930 8.170 7.679", "Si -3.856 4.066 7.678", "Si -3.855 5.438 9.587", "Si -1.930 6.798 9.588", "Si -1.928 8.159 11.510", "Si -3.852 4.075 11.509", "Si -3.850 5.436 13.432", "Si -1.925 6.797 13.432", "Si -1.923 8.157 15.357", "Si -3.848 4.074 15.356", "Si -3.846 5.433 17.281", "Si -1.921 6.795 17.280", "Si 1.919 2.726 7.679", "Si -3.855 9.510 7.679", "Si 3.844 5.438 9.588", "Si -5.780 6.798 9.587", "Si 1.922 2.715 11.509", "Si -3.852 9.520 11.509", "Si 3.849 5.436 13.432", "Si -5.775 6.797 13.432", "Si 1.926 2.713 15.356", "Si -3.848 9.518 15.355", "Si 3.853 5.434 17.280", "Si -5.770 6.795 17.280", "Si -1.930 2.726 7.678", "Si -0.006 4.066 7.679", "Si -0.006 5.438 9.588", "Si 1.919 6.797 9.587", "Si -1.928 2.714 11.509", "Si -0.003 4.075 11.509", "Si -0.001 5.436 13.432", "Si 1.924 6.797 13.431", "Si -1.923 2.713 15.356", "Si 0.002 4.074 15.355", "Si 0.004 5.434 17.280", "Si 1.929 6.795 17.279", "H -1.930 7.302 6.463", "H -3.857 4.933 6.462", "H -5.780 7.303 6.462", "H -3.855 10.377 6.462", "H -1.929 1.858 6.462", "H -0.006 4.934 6.462", "Si -1.919 8.155 19.205", "Si -3.843 4.072 19.205", "Si -3.841 5.432 21.131", "Si -1.916 6.793 21.129", "Si -1.914 8.152 23.055", "Si -3.838 4.070 23.056", "Si -3.837 5.429 24.982", "Si -1.911 6.790 24.979", "Si -1.910 8.148 26.906", "Si -3.835 4.066 26.908", "Si -3.834 5.427 28.835", "Si -1.906 6.785 28.831", "Si -1.918 8.147 30.757", "Si -3.830 4.055 30.759", "Si 1.931 2.710 19.205", "Si -3.843 9.516 19.203", "Si 3.858 5.432 21.128", "Si -5.766 6.793 21.129", "Si 1.936 2.708 23.054", "Si -3.838 9.514 23.051", "Si 3.864 5.430 24.975", "Si -5.760 6.791 24.978", "Si 1.942 2.707 26.904", "Si -3.833 9.512 26.898", "Si 3.869 5.430 28.819", "Si -5.755 6.791 28.830", "Si 1.958 2.698 30.761", "Si -3.832 9.522 30.746", "Si -1.919 2.711 19.204", "Si 0.007 4.072 19.203", "Si 0.009 5.432 21.127", "Si 1.934 6.793 21.127", "Si -1.914 2.709 23.052", "Si 0.011 4.070 23.050", "Si 0.014 5.430 24.974", "Si 1.938 6.791 24.975", "Si -1.909 2.707 26.899", "Si 0.016 4.068 26.896", "Si 0.022 5.425 28.820", "Si 1.944 6.789 28.820", "Si -1.899 2.708 30.743", "Si 0.030 4.062 30.741", "Si -3.824 5.425 32.681", "Si -1.887 6.791 32.689", "Si -1.877 8.175 34.592", "P -3.817 4.072 34.558", "Si -3.821 5.517 36.502", "Si -1.883 6.902 36.568", "Si -3.817 4.121 38.419", "Ni -1.897 8.194 38.545", "Si -3.829 6.965 38.598", "Ni -3.826 5.488 40.391", "Si -5.753 4.168 40.325", "Si -5.745 6.849 40.407", "Ni -1.907 8.245 42.273", "Si -3.830 6.893 42.252", "Si -3.827 9.582 42.256", "Si 3.869 5.449 32.661", "Si -5.751 6.790 32.703", "Si 1.951 2.725 34.608", "Si -3.816 9.533 34.566", "Si 0.016 0.055 36.462", "Si -5.752 6.891 36.572", "Si -3.830 9.567 38.423", "Ni 1.940 2.748 38.556", "Si 0.024 1.521 38.606", "Ni 0.023 0.048 40.386", "Si 1.942 4.171 40.329", "Si -1.901 1.407 40.414", "Ni 1.945 2.800 42.271", "Si 0.021 1.449 42.248", "Si 0.023 4.138 42.256", "Si 0.030 5.436 32.648", "Si 1.940 6.804 32.667", "Si -1.915 2.728 34.583", "Si 0.019 4.090 34.563", "Si 0.025 5.478 36.478", "Si -1.915 1.469 36.571", "Si 0.020 4.124 38.434", "Ni -1.903 2.736 38.551", "Si 0.022 6.968 38.609", "Ni 0.017 5.499 40.389", "Si -1.904 4.166 40.324", "Si -1.910 6.856 40.405", "Ni -1.903 2.803 42.276", "Si 0.019 6.898 42.250", "Si -3.828 4.136 42.257", "Ni 0.024 5.533 44.134", "Si -1.902 4.181 44.147", "Si -1.900 6.874 44.161", "Ni -1.893 2.814 46.049", "Si 0.030 6.902 46.031", "Si -3.817 4.161 46.032", "Ni 0.041 5.534 47.912", "Si -1.886 4.180 47.940", "Si -1.884 6.883 47.936", "Ni -1.879 2.807 49.836", "Si 0.045 6.888 49.825", "Si -3.803 4.170 49.822", "Ni 0.048 5.527 51.719", "Si -1.877 4.179 51.719", "Si -1.877 6.875 51.719", "Ni -1.876 2.805 53.607", "Si 0.049 6.901 53.607", "Si -3.801 4.153 53.607", "Ni 0.023 0.087 44.133", "Si 1.947 4.180 44.145", "Si -1.899 1.432 44.163", "Ni 1.955 2.812 46.047", "Si 0.029 1.455 46.030", "Si 0.034 4.163 46.032", "Ni 0.039 0.088 47.912", "Si 1.962 4.179 47.938", "Si -1.883 1.440 47.938", "Ni 1.971 2.806 49.835", "Si 0.044 1.444 49.825", "Si 0.047 4.171 49.822", "Ni 0.048 0.083 51.719", "Si 1.972 4.179 51.719", "Si -1.877 1.431 51.719", "Ni 1.974 2.805 53.607", "Si 0.049 1.457 53.607", "Si 0.049 4.153 53.607", "Ni -3.827 5.530 44.136", "Si -5.753 4.180 44.145", "Si -5.748 6.874 44.161", "Ni -1.896 8.257 46.047", "Si -3.822 6.900 46.032", "Si -3.818 9.607 46.032", "Ni -3.811 5.531 47.912", "Si -5.738 4.179 47.940", "Si -5.733 6.883 47.937", "Ni -1.879 8.250 49.834", "Si -3.806 6.887 49.825", "Si -3.804 9.614 49.822", "Ni -3.802 5.527 51.719", "Si -5.727 4.179 51.719", "Si -5.727 6.875 51.719", "Ni -1.876 8.249 53.607", "Si -3.801 6.901 53.607", "Si -3.801 9.598 53.607"]}, "notes_on_the_results": {"warnings": ["In r²SCAN a site in the first atomic layer of Si is only 0.09 eV over the interface's lowest and gives a shift of −0.08 eV, so the shift hangs on which is taken.", "On some of the other sites r²SCAN's Fermi level reaches a band edge, which limits their shifts."]}, "run_times": ["r²SCAN relaxation in our DFT code, 23 runs (183 atoms): 166 to 492 s each on 16 vCPUs (AMD EPYC).", "search of the dopant's sites with the learned potential PET-MAD (183 atoms): 601 s on 16 vCPUs (Intel Xeon).", "r²SCAN single point in our DFT code, 26 runs (183 atoms): 140 to 600 s each on 16 vCPUs (AMD EPYC, Intel Xeon).", "HSE06 single point in our DFT code, 12 runs (183 atoms): 286 to 492 s each on 32 vCPUs (AMD EPYC).", "r²SCAN relaxation in our DFT code, 5 runs (366 atoms): 145 to 306 s each on 32 vCPUs (AMD EPYC).", "r²SCAN single point in our DFT code, 4 runs (366 atoms): 187 to 566 s each on 32 vCPUs (AMD EPYC).", "r²SCAN band edges of a bulk crystal in our DFT code, 2 runs (2 atoms): 5 s each on 16 vCPUs (AMD EPYC).", "HSE06 band edges of a bulk crystal in our DFT code (2 atoms): 7 s on 16 vCPUs (AMD EPYC)."]}